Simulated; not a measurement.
{"material": "amorphous SiO₂/largely crystalline HfO₂ with an oxide layer of 75% Al and 25% Zr", "family": "dipole layers between amorphous silica and largely crystalline hafnia", "design": {"dopant": "Al", "codopant": "Zr", "share": 25}, "added_cations_1e14_per_cm2": {"Al": 5.44, "Zr": 1.81}, "method": "Learned potentials made this structure. NEP89 quenched the two films, and PET-MAD relaxed them, and then, with every mass set to 25 u, melted the middle of the stack at 5000 K, held it at 3200 K for 4.5 ps, cooled it to 1400 K in 9 ps and then to 100 K, and relaxed it. r²SCAN at 500 eV (PAW, Γ point, dipole correction) then relaxed it for up to 12 steps, towards 0.12 eV/Å. Atoms tagged 0 stayed where the potentials put them, and those tagged 2 moved as one body. The undoped stacks' and crystalline oxides' values were calculated beforehand in the DFT code, with the same PAW files. A threshold shift is the vacuum step of a blank, which is the same stack with a layer of HfO₂, less this stack's.", "check_against_measurements": "This method missed its check: for six elements, differences between mean shifts were 0.32 V off, where 0.25 was allowed and predicting no change gives 0.44. That supports a large change's direction, and not its size. The other quantities are unchecked. Measured with Al alone, in other stacks: +40 mV for each 10¹⁴/cm² (Suarez-Segovia et al., IEEE Electron Device Letters), and +0.12 V for 0.56 nm of its oxide (Zheng et al., IEEE Transactions on Electron Devices, 2022). No measured shift was compared for Zr.", "limits": "There is no silicon channel, gate metal or fixed charge, and the layer was put at the interface by hand. The potentials have no explicit long-range electrostatics. PET-MAD's energies favour large dipoles more than r²SCAN's do, so it probably exaggerates differences between layers. The slab's free faces can set its gap. The melt's height is fixed by an assumed volume for each oxide, which the added thickness mostly repeats.", "note": "This is one small glass. Its step scatters from glass to glass by 0.6 to 1.2 V, depending on the layer, so only the mean of many is a prediction. A state's shares are as the DFT code divides it among the atoms, and another division would give other shares.", "zero_of_the_shifts": "The blank only adds HfO₂ to HfO₂, which should shift nothing, yet its vacuum step lies 0.26 ± 0.05 V from that of the stack with no layer, for an unknown cause. So the zero of these shifts is unsure by about that much, and those from the blank were mostly more negative than the measured ones.", "threshold_shift_of_all_cells_V": {"mean": 0.137, "standard_error": 0.077, "cells": 126, "mean_from_the_stack_with_no_layer": 0.397}, "r2SCAN": {"vacuum_step_hafnia_less_silica_eV": -1.703, "slab_gap_eV": 4.267, "highest_filled_state_shares": {"O": 0.95, "Si": 0.02, "Hf": 0.01, "Al": 0.01, "Zr": 0.0}, "lowest_empty_state_shares": {"O": 0.4, "Si": 0.0, "Hf": 0.6, "Al": 0.0, "Zr": 0.0}, "threshold_shift_V": 1.156, "largest_force_left_eV_per_angstrom": 0.088, "dopants": {"Al": {"effective_coordination_number": 4.35, "oxygen_bond_angstrom": 1.804, "share_of_its_oxygens_on_Si": 0.23, "share_of_its_oxygens_on_Hf": 0.73}, "Zr": {"effective_coordination_number": 4.69, "oxygen_bond_angstrom": 2.038, "share_of_its_oxygens_on_Si": 0.45, "share_of_its_oxygens_on_Hf": 0.45}}, "Si_O_Si_bridges": 42, "oxygens_on_one_Si": 12, "O_O_bonds": 0}, "structure_from_the_learned_potentials": {"cell_angstrom": [10.5, 10.5, 29.0], "elements": "O O Si Si O O O O O Si O O O Si Si Si O O Si O Si O O Si O Si O Si O O O O O O O Si Si O Si O Si Si Si O O O Si Si O Si O O O O Si O O Si O O O O O O Si O O O O O Si O Hf O O O O Hf Hf Hf O O O O O Hf O Hf O Hf O O O O Hf Hf O O Hf O O O Hf Hf Hf O O O O Hf O O Hf O O Hf Hf O O O O O O O O Hf O Hf O O O O Hf O O O Hf Hf O Hf O O Hf O O Al O O O Zr Al O O O Al O Al Al Al O Zr O O O O", "tags": "010111000101001111101011001110110110000000100001010000011011101101010011221212221111212121112222121211121222112221121122122111121112122122211212111111111111111111111", "positions_angstrom": [[4.548, 9.423, 6.482], [9.792, 3.521, 9.55], [1.286, 8.733, 9.091], [0.352, 2.341, 9.967], [5.389, 0.928, 12.878], [3.548, 0.8, 10.955], [8.358, 1.677, 8.652], [8.595, 7.397, 7.946], [8.01, 4.345, 7.757], [4.028, 6.368, 10.449], [7.079, 8.586, 5.992], [10.167, 1.157, 10.801], [4.397, 6.359, 8.869], [4.321, 5.8, 7.372], [4.045, 8.094, 12.756], [3.822, 0.635, 12.583], [9.193, 9.085, 10.125], [8.509, 4.936, 12.729], [9.396, 6.093, 12.034], [0.946, 1.65, 8.634], [9.364, 7.585, 9.419], [2.76, 8.645, 8.404], [5.916, 1.307, 9.869], [4.25, 4.144, 12.214], [8.089, 6.135, 5.766], [7.242, 4.876, 6.413], [4.189, 7.835, 11.134], [4.374, 1.831, 10.015], [5.382, 7.803, 13.692], [6.336, 0.711, 5.51], [2.882, 7.116, 13.291], [2.527, 5.737, 10.379], [6.229, 2.314, 7.55], [7.571, 7.814, 15.517], [2.646, 4.377, 12.521], [0.662, 1.818, 7.023], [0.393, 9.435, 6.416], [3.767, 2.085, 8.484], [6.037, 2.273, 5.952], [2.039, 2.406, 6.448], [8.977, 3.139, 8.221], [6.831, 1.205, 8.55], [10.224, 10.042, 11.012], [0.237, 0.528, 6.117], [6.647, 10.227, 7.929], [4.456, 2.57, 5.811], [3.451, 2.866, 7.067], [6.422, 8.638, 14.624], [1.895, 8.942, 5.974], [1.658, 4.719, 11.277], [9.952, 2.892, 6.938], [6.951, 3.549, 5.44], [3.434, 4.455, 7.349], [9.718, 8.455, 5.823], [8.378, 7.651, 6.358], [4.471, 3.142, 10.974], [1.488, 3.229, 10.666], [3.227, 8.516, 6.83], [9.958, 9.923, 12.578], [9.194, 0.242, 19.456], [2.847, 1.534, 13.525], [3.613, 6.975, 6.502], [4.484, 3.709, 13.773], [4.882, 5.492, 11.567], [6.135, 9.835, 6.432], [8.83, 6.538, 10.558], [0.512, 7.299, 9.268], [9.525, 7.283, 13.101], [0.296, 9.447, 8.029], [5.799, 5.492, 6.806], [8.046, 4.148, 14.049], [1.208, 9.536, 10.492], [1.482, 0.096, 22.03], [5.317, 8.85, 21.551], [2.767, 7.863, 16.268], [0.114, 0.1, 23.503], [0.991, 7.25, 19.703], [9.319, 1.846, 23.13], [1.482, 7.096, 22.029], [9.319, 8.844, 23.133], [3.118, 0.129, 16.621], [8.573, 2.085, 17.894], [3.459, 1.573, 18.965], [5.86, 0.945, 17.71], [5.362, 7.099, 23.509], [9.423, 8.93, 14.152], [8.174, 0.096, 23.558], [5.621, 5.262, 19.35], [2.594, 1.846, 21.746], [0.256, 5.281, 19.238], [4.225, 3.868, 18.938], [0.108, 4.124, 17.418], [0.115, 7.099, 23.503], [8.174, 3.596, 23.557], [4.067, 8.844, 23.134], [6.731, 7.096, 22.035], [6.448, 4.613, 17.473], [0.067, 5.352, 21.546], [5.292, 4.078, 15.757], [7.842, 1.846, 21.747], [3.429, 2.894, 16.223], [5.706, 1.998, 15.458], [8.432, 4.076, 17.603], [1.482, 3.596, 22.029], [5.482, 8.692, 19.424], [8.174, 7.095, 23.56], [5.363, 0.098, 23.508], [7.843, 5.347, 21.746], [0.536, 6.381, 15.601], [5.348, 1.903, 19.438], [7.845, 8.845, 21.747], [5.363, 3.598, 23.509], [4.066, 5.345, 23.135], [9.187, 8.851, 17.808], [1.283, 3.584, 19.861], [4.067, 1.845, 23.136], [7.861, 0.113, 17.695], [6.61, 7.014, 19.964], [0.068, 8.85, 21.546], [5.316, 5.351, 21.552], [1.343, 9.243, 17.867], [0.114, 3.597, 23.501], [2.922, 3.597, 23.557], [6.714, 8.724, 17.862], [1.166, 1.669, 17.989], [10.211, 2.014, 19.35], [6.564, 3.508, 19.928], [6.732, 0.095, 22.036], [6.328, 0.081, 19.952], [9.247, 3.91, 19.499], [9.028, 4.209, 15.418], [2.922, 0.096, 23.558], [2.623, 7.437, 18.236], [0.067, 1.851, 21.544], [2.596, 8.846, 21.743], [1.285, 0.095, 19.95], [9.318, 5.346, 23.131], [6.73, 3.596, 22.035], [5.316, 1.851, 21.551], [2.499, 3.29, 18.034], [8.201, 0.214, 15.785], [2.921, 7.096, 23.556], [10.445, 9.149, 19.381], [2.594, 5.346, 21.745], [5.597, 9.838, 15.374], [2.867, 2.984, 14.455], [0.341, 5.402, 11.818], [7.423, 9.473, 13.609], [7.924, 2.592, 13.666], [6.916, 0.984, 14.17], [8.046, 7.618, 17.276], [8.802, 6.121, 17.952], [4.396, 6.842, 18.858], [0.549, 9.398, 15.107], [4.792, 0.66, 16.291], [6.718, 4.805, 14.648], [1.897, 9.42, 16.127], [0.185, 4.703, 15.742], [2.441, 0.194, 18.468], [3.609, 9.251, 18.943], [2.422, 6.243, 14.972], [4.014, 5.529, 15.912], [2.055, 5.457, 18.179], [1.588, 4.135, 14.874], [3.522, 9.594, 12.982]]}, "structure_after_r2SCAN": {"cell_angstrom": [10.5, 10.5, 29.0], "elements": "O O Si Si O O O O O Si O O O Si Si Si O O Si O Si O O Si O Si O Si O O O O O O O Si Si O Si O Si Si Si O O O Si Si O Si O O O O Si O O Si O O O O O O Si O O O O O Si O Hf O O O O Hf Hf Hf O O O O O Hf O Hf O Hf O O O O Hf Hf O O Hf O O O Hf Hf Hf O O O O Hf O O Hf O O Hf Hf O O O O O O O O Hf O Hf O O O O Hf O O O Hf Hf O Hf O O Hf O O Al O O O Zr Al O O O Al O Al Al Al O Zr O O O O", "tags": "010111000101001111101011001110110110000000100001010000011011101101010011221212221111212121112222121211121222112221121122122111121112122122211212111111111111111111111", "positions_angstrom": [[4.548, 9.423, 6.482], [9.807, 3.506, 9.547], [1.286, 8.733, 9.091], [0.314, 2.287, 9.979], [5.317, 0.725, 12.679], [3.571, 0.513, 10.727], [8.358, 1.677, 8.652], [8.595, 7.397, 7.946], [8.01, 4.345, 7.757], [4.022, 6.207, 10.416], [7.079, 8.586, 5.992], [10.084, 1.098, 10.752], [4.397, 6.359, 8.869], [4.321, 5.8, 7.372], [3.942, 7.869, 12.7], [3.772, 0.368, 12.355], [9.149, 9.019, 10.112], [8.57, 4.682, 12.506], [9.356, 5.966, 11.922], [0.946, 1.65, 8.634], [9.36, 7.54, 9.401], [2.76, 8.645, 8.404], [5.936, 1.321, 9.874], [4.185, 3.97, 12.15], [8.089, 6.135, 5.766], [7.242, 4.876, 6.413], [4.15, 7.662, 11.095], [4.352, 1.696, 9.948], [5.237, 7.48, 13.634], [6.336, 0.711, 5.51], [2.713, 6.963, 13.164], [2.548, 5.524, 10.295], [6.229, 2.314, 7.55], [7.507, 7.48, 15.264], [2.623, 4.393, 12.57], [0.662, 1.818, 7.023], [0.393, 9.435, 6.416], [3.767, 2.085, 8.484], [6.037, 2.273, 5.952], [2.039, 2.406, 6.448], [8.977, 3.139, 8.221], [6.831, 1.205, 8.55], [10.153, 9.992, 10.997], [0.237, 0.528, 6.117], [6.647, 10.227, 7.929], [4.456, 2.57, 5.811], [3.451, 2.866, 7.067], [6.372, 8.348, 14.406], [1.895, 8.942, 5.974], [1.636, 4.634, 11.272], [9.952, 2.892, 6.938], [6.951, 3.549, 5.44], [3.434, 4.455, 7.349], [9.718, 8.455, 5.823], [8.378, 7.651, 6.358], [4.24, 2.966, 10.928], [1.419, 3.108, 10.802], [3.227, 8.516, 6.83], [9.795, 9.908, 12.546], [9.18, -0.186, 19.052], [2.718, 1.261, 13.184], [3.613, 6.975, 6.502], [4.446, 3.316, 13.606], [4.877, 5.289, 11.507], [6.135, 9.835, 6.432], [8.813, 6.418, 10.447], [0.512, 7.299, 9.268], [9.374, 7.146, 12.981], [0.296, 9.447, 8.029], [5.799, 5.492, 6.806], [8.031, 3.804, 13.732], [1.158, 9.507, 10.511], [1.458, -0.324, 21.648], [5.292, 8.431, 21.169], [2.769, 7.364, 15.952], [0.089, -0.32, 23.121], [0.97, 6.843, 19.366], [9.295, 1.426, 22.749], [1.457, 6.676, 21.647], [9.295, 8.425, 22.751], [3.166, -0.328, 16.296], [8.589, 1.657, 17.509], [3.412, 1.185, 18.613], [5.881, 0.608, 17.386], [5.338, 6.679, 23.127], [9.363, 8.779, 14.068], [8.149, -0.324, 23.177], [5.58, 4.873, 18.993], [2.569, 1.426, 21.365], [0.197, 4.886, 18.9], [4.23, 3.461, 18.486], [0.043, 3.669, 17.146], [0.09, 6.679, 23.122], [8.149, 3.177, 23.176], [4.042, 8.425, 22.752], [6.706, 6.677, 21.653], [6.494, 4.368, 17.154], [0.042, 4.932, 21.164], [5.379, 3.704, 15.499], [7.817, 1.427, 21.365], [3.69, 2.183, 15.942], [5.999, 1.739, 15.212], [8.402, 3.635, 17.349], [1.457, 3.177, 21.648], [5.448, 8.297, 19.063], [8.149, 6.676, 23.178], [5.338, -0.322, 23.126], [7.818, 4.928, 21.364], [0.515, 5.831, 15.189], [5.296, 1.509, 19.078], [7.82, 8.426, 21.365], [5.338, 3.178, 23.127], [4.041, 4.926, 22.753], [9.2, 8.431, 17.408], [1.295, 3.141, 19.472], [4.042, 1.425, 22.754], [7.866, -0.29, 17.32], [6.608, 6.605, 19.586], [0.043, 8.431, 21.165], [5.291, 4.931, 21.17], [1.349, 8.806, 17.498], [0.089, 3.178, 23.12], [2.897, 3.177, 23.176], [6.73, 8.339, 17.554], [1.174, 1.253, 17.561], [10.238, 1.58, 18.956], [6.546, 3.106, 19.536], [6.707, -0.324, 21.654], [6.291, -0.33, 19.591], [9.237, 3.447, 19.208], [8.957, 3.782, 15.145], [2.897, -0.324, 23.176], [2.598, 7.015, 17.909], [0.042, 1.431, 21.163], [2.571, 8.427, 21.361], [1.248, -0.291, 19.555], [9.294, 4.926, 22.75], [6.706, 3.177, 21.653], [5.291, 1.432, 21.169], [2.458, 2.904, 17.64], [8.348, -0.234, 15.406], [2.896, 6.676, 23.175], [10.442, 8.728, 18.985], [2.57, 4.927, 21.363], [5.648, 9.638, 15.125], [2.924, 2.494, 14.322], [0.37, 5.414, 11.763], [7.299, 9.126, 13.303], [7.95, 2.275, 13.244], [6.951, 0.654, 13.8], [8.036, 7.188, 16.984], [8.883, 5.72, 17.699], [4.361, 6.441, 18.552], [0.63, 8.996, 14.799], [4.76, 0.501, 15.971], [6.681, 4.472, 14.279], [1.998, 8.965, 15.764], [0.136, 4.18, 15.465], [2.438, -0.215, 18.076], [3.576, 8.846, 18.616], [2.388, 5.739, 14.653], [3.893, 4.94, 15.713], [1.989, 5.048, 17.847], [1.633, 3.492, 14.911], [3.496, 9.385, 12.916]]}, "run_times": ["melt and quench of 2 cells with the learned potential PET-MAD, 64 runs (165 atoms): 2,112 to 6,407 s each on 4 vCPUs (AMD EPYC, Intel Xeon).", "r²SCAN relaxation, 128 runs (165 atoms): 99 to 1,020 s each on 16 vCPUs (AMD EPYC, Intel Xeon).", "HSE06 single point, 3 runs (165 atoms): 383 to 416 s each on 16 vCPUs (AMD EPYC)."]}